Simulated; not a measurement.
{"formula": "RbKRuCl6", "space_group": "P312", "property": "orbital make-up of the electronic states", "method": {"name": "r²SCAN+rVV10, with Löwdin's projections of the states", "program": "our DFT code", "known_error": "In our tests on 61 crystals, our DFT code and VASP agreed within 0.05 eV on a centre and 1 point on a share nine times in ten, but another choice of orbitals often changes a share by 10 to 60% of itself, and typically moves a centre by 0.1 eV, or by 0.3 for an early metal's d and 0.7 for a metal's p."}, "notes": ["Our DFT code projects the states on free atoms' orbitals, made orthogonal by Löwdin's method, and our own script averages over energy, so counts and shares are approximate.", "A shell's centre is the mean energy of the middle 80% of its filled states, over all its element's atoms, and its marks are the means around their 10% and 90% points. Its count includes its share of the bonds, so a formally empty shell has one too.", "Energies are from the valence-band top, and states are counted down to −12 eV, or −17 for Rb 4p, K 3p and Cl 3p. A shell may have gaps between its marks, so its centre is a mean and needn't be a level. Weight in a distant band can pull a mark far out, and the centre too.", "The shares of the highest filled and the lowest empty state are means over any states that are degenerate with them. Those within 0.3 eV can differ, since a flatter band nearby can outweigh that state.", "The rest of the states lies in shells that aren't named, such as most elements' outer s, or in no orbital, as between the atoms. Most metals' empty p shells aren't projected on, so their neighbours' counts and shares take in part of that weight.", "These states are calculated without spin–orbit coupling, which would split Rb 4p.", "The remaining notes are on the crystal's structure and ground state.", "Without a U, the gap in r²SCAN+rVV10 of a compound with moments on an open d shell can be several times too narrow.", "r²SCAN+rVV10 can choose the wrong magnetic order, or give one to a crystal that really has none."], "caution": "The crystal's structure or ground state is in some doubt; see the notes after the results.", "structure": {"cell": {"a": 7.314, "c": 6.184}, "sites": [["Rb", "1a", 0, 0, 0], ["K", "1d", "1/3", "2/3", 0.5], ["Ru", "1f", "2/3", "1/3", 0.5], ["Cl", "6l", 0.4077, 0.0728, 0.7206]], "relaxed_in": "r²SCAN+rVV10", "starting_structure": "a calculated one from the Alexandria database"}, "values": {"filled_shells": {"Rb 4p": {"electrons_per_atom": 6.0, "centre_eV": -9.85, "lower_mark_eV": -9.9, "upper_mark_eV": -9.8}, "K 3p": {"electrons_per_atom": 6.0, "centre_eV": -12.32, "lower_mark_eV": -12.4, "upper_mark_eV": -12.3}, "Ru 4d": {"electrons_per_atom": 6.2, "centre_eV": -3.43, "lower_mark_eV": -5.0, "upper_mark_eV": -0.3}, "Cl 3p": {"electrons_per_atom": 5.5, "centre_eV": -2.54, "lower_mark_eV": -4.6, "upper_mark_eV": -1.3}}, "shares_within_0.3_eV_of_the_valence_band_top_percent": {"Ru 4d": 62, "Cl 3p": 36, "the rest": 2}, "shares_within_0.3_eV_of_the_conduction_band_bottom_percent": {"Ru 4d": 69, "Cl 3p": 29, "the rest": 2}, "shares_of_the_highest_filled_state_percent": {"Ru 4d": 61, "Cl 3p": 38, "the rest": 1}, "shares_of_the_lowest_empty_state_percent": {"Ru 4d": 70, "Cl 3p": 26, "the rest": 4}}, "ground_state": {"method": "r²SCAN+rVV10", "program": "our DFT code", "energy_above_hull_meV_per_atom": 115, "magnetic_order": "antiferromagnetic"}, "notes_on_the_results": {"notes": ["The highest energy at which Rb 4p holds most of the states is −9.82 eV, and the next band begins 4.70 eV above that. The highest energy at which K 3p holds most of the states is −12.27 eV, and the next band begins 2.40 eV above that.", "The remaining notes are on the crystal's structure and ground state.", "In its magnetic order, a distortion strains the crystal by up to 0.4% and shifts atoms by up to 0.03 Å, which is averaged out in the structure that is given.", "The ground state leaves out spin–orbit coupling, which is strong on Ru, and can change or remove the moments, and with them the order and any gap."]}, "run_times": {"this_property": ["Our DFT code, r²SCAN+rVV10 single point with density of states (18 atoms, 80 k-points, 441-point k-mesh for the density of states, spin-polarised): 2.8 min on 16 vCPUs (Intel Xeon)."]}}